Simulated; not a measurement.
{"formula": "Li6Ti2O7", "space_group": "P-1", "property": "electric field gradients and quadrupole couplings", "method": {"name": "r²SCAN", "program": "dft", "known_error": "In our tests on 74 crystals, 83 quadrupole couplings of various elements lay typically 10% from the measured ones, and within 25% four times in five, though small ones can be far off."}, "notes": ["The gradients are for atoms at rest. Vzz is the tensor's principal value of largest size. A coupling is the size of eQVzz/h, for the isotope's tabulated quadrupole moment Q (Stone, IAEA, INDC(NDS)-0833, 2021). A site's number counts its element's sites in the structure's order.", "The remaining notes are on the crystal's structure and ground state.", "In a wide-gap oxide of Ti, V, Nb, Ta, Mo or W, the gap in r²SCAN is typically 0 to 15% below the measured edge of absorption, by our tests."], "caution": "Some of these results are doubtful; see the notes after them.", "structure": {"cell": {"a": 5.027, "b": 5.048, "c": 5.776, "alpha": 88.71, "beta": 73.49, "gamma": 78.3}, "sites": [["Li", "2i", 0.2528, 0.5761, 0.4298], ["Li", "2i", 0.2789, 0.1295, 0.1609], ["Li", "2i", 0.3097, 0.1479, 0.6842], ["Ti", "2i", 0.2497, 0.646, 0.9165], ["O", "1a", 0, 0, 0], ["O", "2i", 0.0094, 0.5061, 0.7648], ["O", "2i", 0.4731, 0.7621, 0.6416], ["O", "2i", 0.4807, 0.7225, 0.1235]], "relaxed_in": "r²SCAN", "starting_structure": "a calculated one from the Open Quantum Materials Database"}, "values": {"sites": {"Li1": {"Vzz_1e21_V_per_m2": 0.11, "asymmetry": 0.71, "isotope": "7Li", "quadrupole_coupling_size_MHz": 0.106, "highest_NQR_line_MHz": 0.058}, "Li2": {"Vzz_1e21_V_per_m2": 0.128, "asymmetry": 0.2, "isotope": "7Li", "quadrupole_coupling_size_MHz": 0.124, "highest_NQR_line_MHz": 0.062}, "Li3": {"Vzz_1e21_V_per_m2": 0.128, "asymmetry": 0.81, "isotope": "7Li", "quadrupole_coupling_size_MHz": 0.124, "highest_NQR_line_MHz": 0.068}, "Ti": {"Vzz_1e21_V_per_m2": 2.23, "asymmetry": 0.93, "Vzz_axis": "towards a neighbouring O", "isotope": "49Ti", "quadrupole_coupling_size_MHz": 13.3, "highest_NQR_line_MHz": 2.59}, "O1": {"Vzz_1e21_V_per_m2": 1.47, "asymmetry": 0.86, "isotope": "17O", "quadrupole_coupling_size_MHz": 0.908, "highest_NQR_line_MHz": 0.246}, "O2": {"Vzz_1e21_V_per_m2": -0.5, "asymmetry": 0.56, "isotope": "17O", "quadrupole_coupling_size_MHz": 0.312, "highest_NQR_line_MHz": 0.089}, "O3": {"Vzz_1e21_V_per_m2": 1.21, "asymmetry": 0.15, "isotope": "17O", "quadrupole_coupling_size_MHz": 0.746, "highest_NQR_line_MHz": 0.223}, "O4": {"Vzz_1e21_V_per_m2": 1.57, "asymmetry": 0.86, "isotope": "17O", "quadrupole_coupling_size_MHz": 0.969, "highest_NQR_line_MHz": 0.262}}}, "ground_state": {"method": "r²SCAN", "program": "dft", "energy_above_hull_meV_per_atom": 0, "magnetic_order": "none"}, "notes_on_the_results": {"notes": ["Where the asymmetry is near 1, Vzz's sign and axis say little."]}, "run_times": {"this_property": ["r²SCAN single point with electric field gradients (15 atoms, 320 k-points): 8 s on 16 vCPUs (Intel Xeon)."]}}